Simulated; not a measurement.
{"formula": "Mn3Al", "space_group": "Pmmm", "property": "relaxed structure and formation energy", "method": {"name": "r²SCAN", "program": "dft", "known_error": "On magnetic metals in our tests, it missed measured formation enthalpies by 0.08 eV per atom and volumes by 2% on average. Its competing phases and elements may have used any of our builds. Put on one zero, their energies agreed within 0.13 meV per atom in nine of ten, but about one magnetic run in fifty ended in another state."}, "notes": ["A learned potential took the relaxation's first steps, and DFT finished it. No distortion of lower symmetry was looked for, except any that an order of spins or orbitals brings, so the crystal may be unstable against one.", "The hull is built from a list of measured and predicted phases of these elements, in the same method. Most of those were relaxed by a learned potential and then loosely by DFT, which in a few left the potential's cell as it was.", "In our tests the cohesive energies of 22 transition metals missed by 0.4 eV per atom on average, and a compound carries its elements' errors in proportion.", "The states at the Fermi level are averaged over about 0.1 eV.", "A label such as Mn1 counts that element's sites, in the structure's order.", "The formation energy is relative to antiferromagnetic δ-Mn (lower in r²SCAN than its usual form) and fcc Al.", "r²SCAN can give a metal moments that are too large, or that the real one lacks, and can choose the wrong order.", "r²SCAN's large moments on Mn made several metals' volumes over 5% too large in our tests."], "caution": "Some of these results are doubtful; see the notes after them.", "values": {"formation_energy_eV_per_atom": -0.143, "energy_above_hull_meV_per_atom": 43, "cohesive_energy_eV_per_atom": 3.46, "band_gap_eV": 0.0, "states_at_fermi_level_per_eV_per_atom": 0.46, "unenhanced_sommerfeld_coefficient_mJ_per_K2_per_mol_of_atoms": 1.09, "density_g_per_cm3": 5.73, "volume_Å3_per_atom": 13.91, "magnetic_order": "antiferromagnetic", "kind_of_order_is_decided_in_this_method": true, "net_moment_μB_per_formula_unit": 0.0, "dimensions_of_bonding": 3, "is_polar": false, "nearest_neighbours_Å": {"Mn–Mn": 2.61, "Mn–Al": 2.65}, "neighbours": {"Mn1": "10 Mn (8 at 2.61 and 2 at 3.00 Å) and 2 Al at 2.87 Å", "Mn2": "8 Mn at 2.61 to 3.00 Å and 4 Al at 2.65 Å", "Al": "10 Mn (8 at 2.65 and 2 at 2.87 Å) and 2 Al at 3.00 Å"}, "lowest_mixture_of_other_formulas": [{"formula": "MnAl", "space_group": "P4/mmm", "share_of_atoms": 0.5, "formation_energy_eV_per_atom": -0.324, "structure_is_from": "the Materials Project"}, {"formula": "Mn", "share_of_atoms": 0.5}], "energy_above_that_mixture_meV_per_atom": 19}, "structure": {"cell": {"a": 3.004, "b": 3.228, "c": 5.736}, "sites": [["Mn", "1a", 0, 0, 0], ["Mn", "2t", 0.5, 0.5, 0.2425], ["Al", "1c", 0, 0, 0.5]], "relaxed_in": "r²SCAN", "before_relaxation": {"source": "a calculated one from the Alexandria database", "space_group": "Pmmm", "cell": {"a": 2.659, "b": 3.48, "c": 5.347}, "sites": [["Mn", "1a", 0, 0, 0], ["Mn", "2t", 0.5, 0.5, 0.2441], ["Al", "1c", 0, 0, 0.5]]}}, "notes_on_the_results": {"notes": ["The crystal lies 43 meV per atom above another structure of this formula, one from our own calculations in space group I4/mmm. That structure has a formation energy of −0.186 eV per atom and 13.4 Å³ per atom, and is listed with 4 atoms in its primitive cell. On its own mesh of k-points, that structure's gap is zero in r²SCAN.", "In its magnetic order, a distortion shifts atoms by up to 0.09 Å, which is averaged out in the structure that is given."]}, "run_times": {"relaxation_and_ground_state": ["The learned potential PET-OMat, first guess at the structure, which DFT may not use (4 atoms): 7 s on 4 vCPUs (Intel Xeon).", "r²SCAN single point, 36 runs (spin-polarised): from 8 s (4 atoms, 180 k-points) to 23 s (8 atoms, 350 k-points, light settings) on 4 vCPUs, summing to 8.0 min.", "r²SCAN single point, 10 runs (8 atoms, spin-polarised): from 6 s (396 k-points, light settings) to 17 s (1,728 k-points) on 16 vCPUs (AMD EPYC), summing to 81 s.", "r²SCAN relaxation, 2 runs (4 atoms, 700 k-points, spin-polarised): 25 s (9 steps) and 27 s (8 steps) on 4 vCPUs.", "r²SCAN relaxation, 10 runs (spin-polarised): from 8 s (4 atoms, 630 k-points, 7 steps) to 28 s (4 atoms, 3,456 k-points, 8 steps) on 16 vCPUs (AMD EPYC), summing to 3.2 min.", "r²SCAN single point with band energies (8 atoms, 1,728 k-points, bands at 296 k-points, spin-polarised): 28 s on 16 vCPUs (AMD EPYC).", "Together these used 1.9 vCPU-hours."]}}